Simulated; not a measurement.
{"formula": "LaAg2Zn4", "space_group": "I4/mmm", "property": "plasma frequency and Fermi velocity", "method": {"name": "r²SCAN", "program": "The DFT code and BoltzTraP2 26.3.1", "known_error": "In our tests on 28 metals, its plasma frequencies missed the measured ones by 13% in the median and were mostly too high, most of all in the magnets Fe and FeSn, at 1.7 and 2.6 times the measured."}, "notes": ["BoltzTraP2 interpolated the bands from 2728 irreducible k-points. The sums over the Fermi surface are at 300 K, without spin–orbit coupling. The plasma frequency is Drude's, unscreened. All electrons are taken to have one mean free path λ, which isn't calculated. Correlations that make electrons heavier are left out."], "structure": {"cell": {"a": 6.829, "c": 5.424}, "sites": [["La", "2a", 0, 0, 0], ["Ag", "4d", 0, 0.5, 0.25], ["Zn", "8h", 0.3129, 0.3129, 0]], "relaxed_in": "r²SCAN", "starting_structure": "a calculated one from the Alexandria database"}, "values": {"plasma_frequency_eV": 4.8, "rms_fermi_velocity_1e5_m_per_s": 7.3, "resistivity_times_mean_free_path_1e-16_ohm_m2": 16.2, "lowest_plasma_frequency_eV": 4.45, "highest_plasma_frequency_eV": 5.43, "resistivity_times_mean_free_path_along_best_axis_1e-16_ohm_m2": 13.1, "resistivity_times_mean_free_path_along_worst_axis_1e-16_ohm_m2": 18.4}, "ground_state": {"method": "r²SCAN", "program": "dft", "energy_above_hull_meV_per_atom": 34, "magnetic_order": "none"}, "notes_on_the_results": {"notes": ["The plasma frequency is 4.45 eV in the ab plane and 5.43 along c, with a root mean square of 4.80. On their own k-mesh, these sums have 0.30 states per eV and atom at the Fermi level.", "The resistivity times λ is 18.4 × 10⁻¹⁶ Ω m² in the ab plane and 13.1 along c, with a harmonic mean of 16.2."]}, "run_times": {"this_property": ["r²SCAN single point with band energies, 2 runs (7 atoms, 320 k-points): 13 s (bands at 75 k-points) and 17 s (bands at 163 k-points) on 4 vCPUs (AMD EPYC).", "r²SCAN single point with band energies, 8 runs (7 atoms, 320 k-points): from 8 s (bands at 320 k-points) to 20 s (bands at 1,364 k-points) on 16 vCPUs (AMD EPYC), summing to 1.8 min.", "BoltzTraP2, band interpolation and Boltzmann transport, 5 runs (7 atoms, 3 bands): from 8 s (75 irreducible k-points) to 74 s (2,728 irreducible k-points) on 4 vCPUs (AMD EPYC), summing to 1.9 min.", "Together these used 39 vCPU-minutes."]}}